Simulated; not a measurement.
{"formula": "KMnPO4", "space_group": "P-1", "property": "refractive index and optical absorption", "method": {"name": "r²SCAN+U by independent particles, moved to HSE06's gap, without excitons, local fields, phonons or spin–orbit coupling", "program": "dft", "known_error": "We have no test on magnets, and in our tests on 54 other crystals with direct gaps over 1.2 eV, it missed the refractive index measured below the gap by 3% on average."}, "notes": ["In a magnet one shift for all transitions is crude, and those within an ion's own shell, which colour many such crystals, are missing.", "The onsets share the error of HSE06's gap. We have no test on such salts of divalent manganese, and in our tests on ten ionic halides without moments, to which it gave 4 to 6 eV, HSE06 was 1.1 to 2.6 eV narrower than the measured band gap.", "The remaining notes are on the crystal's structure and ground state.", "In our tests on oxides of divalent Mn or Ni, the gap in r²SCAN with a U was mostly too narrow, by up to 1.8 eV.", "r²SCAN+U can choose the wrong magnetic order, or give one to a crystal that really has none."], "caution": "The crystal's structure or ground state is in some doubt; see the notes after the results.", "structure": {"cell": {"a": 5.49, "b": 8.647, "c": 8.846, "alpha": 87.6, "beta": 89.26, "gamma": 87.82}, "sites": [["K", "2i", 0.2175, 0.0079, 0.1702], ["K", "2i", 0.2387, 0.502, 0.3196], ["Mn", "2i", 0.2759, 0.6756, 0.8951], ["Mn", "2i", 0.312, 0.1552, 0.5816], ["P", "2i", 0.2174, 0.7974, 0.5546], ["P", "2i", 0.23, 0.2996, 0.9069], ["O", "2i", -0.0025, 0.7201, 0.4883], ["O", "2i", 0.0392, 0.7413, 0.0627], ["O", "2i", 0.1737, 0.8282, 0.7234], ["O", "2i", 0.2405, 0.4582, 0.8222], ["O", "2i", 0.2641, 0.9531, 0.4667], ["O", "2i", 0.3523, 0.1727, 0.8112], ["O", "2i", 0.3619, 0.3019, 0.0606], ["O", "2i", 0.4491, 0.6941, 0.5328]], "relaxed_in": "r²SCAN+U (U = 1.7 eV on Mn)", "starting_structure": "a calculated one from the Materials Project"}, "values": {"refractive_index_at_long_wavelengths": 1.59, "electronic_permittivity": 2.52, "refractive_index_at_589_nm": 1.6, "birefringence_at_long_wavelengths": 0.007, "birefringence_at_589_nm": 0.008, "abbe_number": 62, "onset_of_direct_absorption_at_1_per_μm_eV": 5.6, "onset_above_band_gap_eV": 0.85, "onset_of_direct_absorption_at_10_per_μm_eV": 7.01, "direct_absorption_at_589_nm_per_μm": 0, "efficiency_of_an_ideal_solar_cell_0.5_μm_thick_by_direct_absorption_percent": 0.0}, "ground_state": {"method": "r²SCAN+U", "program": "dft", "energy_above_hull_meV_per_atom": 0, "magnetic_order": "antiferromagnetic"}, "notes_on_the_results": {"notes": ["Every transition is moved up by 1.02 eV, which makes the least direct gap 4.76 eV, as in HSE06. That is also its band gap, to within 0.02 eV.", "The transition across r²SCAN+U's least direct gap is weak: its Kane energy 2|p|²/m is 0.02 eV, as a mean over polarisations. No transition at that point up to 3.0 eV higher has a mean Kane energy of 1 eV.", "Direct absorption that is under 1 per μm, but can still matter in a thick piece, begins at the least direct gap of 4.76 eV.", "Some polarisation reaches 1 per μm at 5.51 eV, and at 5.90 eV all of them do, a spread of 0.39 eV. The first polarisation lies at 42° from c and the last at 40° from b, 79° apart.", "Up to 12 eV, the mean ε₂, smoothed, has a peak of 2.3 at 10.6 eV.", "The remaining notes are on the crystal's structure and ground state.", "In rougher runs, whose k-points may differ, another magnetic order has nearly the lowest one's energy, and a gap in r²SCAN+U that is about 0.4 eV narrower."]}, "run_times": {"this_property": ["HSE06 single point with band energies (56 atoms, 8 k-points, bands at 4 k-points, spin-polarised): 85 s on 32 vCPUs (AMD EPYC).", "r²SCAN+U single point with independent-particle optics (56 atoms, 60 k-points, 215 empty bands, spin-polarised): 56 min on 32 vCPUs (AMD EPYC).", "r²SCAN+U single point with independent-particle optics (56 atoms, 60 k-points, 1 k-point for the optics, 139 empty bands, spin-polarised): 3.9 min on 16 vCPUs (AMD EPYC).", "Together these used 32 vCPU-hours."]}}